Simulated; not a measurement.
{"formula": "ScNi2Ir", "space_group": "P4/mmm", "property": "optical response and colour of a metal", "method": {"name": "r²SCAN", "program": "dft", "known_error": "In our tests on 21 metals, its reflectance near 633 nm missed the measured one by 4 percentage points in the median, but by 19 to 28 in copper, TiN and AuAl₂, and in an earlier test by 38 in VN."}, "notes": ["The spectrum is that of independent particles, without local fields or spin–orbit coupling. The free electrons' damping isn't calculated, but taken as 0.1 eV. The transitions between bands are smeared by 0.1 eV, and their lifetimes, which would smooth peaks and dips, are left out.", "A reflectance is a flat surface's at normal incidence, and the colour is that of its mirror reflection in daylight. They and ε are means over polarisations. The film is free-standing and has that mean ε, and the sunlight is AM1.5G. The sphere is far smaller than the wavelength, and a value for a range is a mean over photon energy. The dip is the lowest clear local minimum from 390 to 750 nm, and its place is only rough.", "These are the figures of the magnetic order that is given, and can change much with that order. The plasma energy and colour can be far off if the moments are false.", "The lowest plasmon is taken as the first energy at which ε₁ rises through zero with an ε₂ under 2, or under 5 if that zero is sharp. The strongest peak of energy loss can lie far higher. Over 8 eV ε₁ often grazes zero, so the plasmon can be many eV wide, and another zero could have counted. Its energy hasn't been tested against measurement.", "The remaining notes are on the crystal's structure and ground state.", "r²SCAN can give a metal moments that are too large, or that the real one lacks, and can choose the wrong order."], "structure": {"cell": {"a": 3.765, "c": 3.783}, "sites": [["Sc", "1a", 0, 0, 0], ["Ni", "2e", 0, 0.5, 0.5], ["Ir", "1c", 0.5, 0.5, 0]], "relaxed_in": "r²SCAN", "starting_structure": "a calculated one from the Alexandria database"}, "values": {"unscreened_plasma_energy_of_free_electrons_eV": 4.88, "least_unscreened_plasma_energy_over_polarisations_eV": 4.58, "polarisation_of_plasmon_and_onset": "along c", "lowest_plasmon_eV": 11.49, "interband_onset_eV": null, "reflectance_percent": {"450 nm": 59, "550 nm": 61, "633 nm": 56, "650 nm": 55}, "permittivity_at_633_nm": {"ε1": 6.4, "ε2": 27}, "dip_in_reflectance": {"wavelength_nm": 670, "reflectance_percent": 55}, "interband_ε2": {"0.5 eV": 38, "0.75 eV": 37, "1 eV": 39, "1.25 eV": 42, "1.5 eV": 29, "2 eV": 28, "3 eV": 21, "5 eV": 8.5}, "colour_CIELAB": {"L*": 82, "a*": -3, "b*": 1, "C*": 3}, "sunlight_absorbed_by_an_opaque_piece_percent": 39, "daylight_through_a_10_nm_film_percent": 15, "width_of_hyperbolic_range_eV": 0.0, "absorption_of_a_small_sphere_in_water_um2_per_um3": {"400 to 700 nm": 11, "700 to 1350 nm": 4.3}, "mean_interband_ε2_from_800_to_2500_nm": 37}, "ground_state": {"method": "r²SCAN", "program": "dft", "energy_above_hull_meV_per_atom": 84, "magnetic_order": "ferromagnetic"}, "notes_on_the_results": {"notes": ["The free electrons' plasma energy is 4.88 eV (4.6 across c and 5.4 along c). The plasmon is given for light polarised along c, where the crystal conducts best. That polarisation's ε₁ first rises through zero at 1.75 eV, but with an ε₂ of 24 that is too damped to count as a plasmon. The lowest zero that is sharp, or has little loss, is the plasmon at 11.49 eV.", "Up to 8 eV, the mean ε₂ of the transitions between bands has a local peak of 42 at 1.2 eV. For light polarised along c, the ε₂ of the transitions between bands is already over 1 at 0.3 eV, the lowest energy that is looked at, so no onset is given. A clear window, in which it stays under 1 just above the plasmon, is looked for only where the plasmon lies under 5 eV.", "At 633 nm, depending on the polarisation, it reflects 55% across c and 58% along c, a contrast of 3 points.", "The absorption of a small sphere of it in water has no strong, clear peak between 0.5 and 5 eV, but rises to 62 μm² per μm³ by 5 eV. The sphere's plasmon needs ε₁ near −3.5 and a small ε₂.", "From 0.77 eV to 1.24 eV, ε₁ is negative for one polarisation and positive for another, and that is the widest of several such stretches. But to count as hyperbolic it has to be larger in size than ε₂ in both, and no such range is 0.05 eV wide. Within that stretch it comes nearest at 0.96 eV, where ε is 13 + 42i across c and −14 + 39i along c."]}, "run_times": {"this_property": ["r²SCAN single point with independent-particle optics (4 atoms, 3,920 k-points, 1,960-point k-mesh for the optics, 71 bands, k·p interpolation between the k-points, spin-polarised): 1.7 min on 4 vCPUs (AMD EPYC)."]}}